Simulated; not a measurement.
{"formula": "SrRu2GeN", "space_group": "Cmcm", "property": "orbital make-up of the electronic states", "method": {"name": "r²SCAN, with Löwdin's projections of the states", "program": "our DFT code", "known_error": "In our tests on 61 crystals, our DFT code and VASP agreed within 0.05 eV on a centre and 1 point on a share nine times in ten, but another choice of orbitals often changes a share by 10 to 60% of itself, and typically moves a centre by 0.1 eV, or by 0.3 for an early metal's d and 0.7 for a metal's p."}, "notes": ["Our DFT code projects the states on free atoms' orbitals, made orthogonal by Löwdin's method, and our own script averages over energy, so counts and shares are approximate.", "A shell's centre is the mean energy of the middle 80% of its filled states, over all its element's atoms, and its marks are the means around their 10% and 90% points. Its count includes its share of the bonds, so a formally empty shell has one too.", "What a shell has below the lowest energy that is counted, as in the 2s bands of N, O and F, is left out, so its count can be short.", "Energies are from the Fermi level, and states are counted down to −12 eV, or −17 for Ge 4s. A shell may have gaps between its marks, so its centre is a mean and needn't be a level. Weight in a distant band can pull a mark far out, and the centre too.", "Densities of states are of both spins, and are converged to about 5%, except beside narrow peaks and in dips. Those at the Fermi level are averaged over about 0.1 eV, so beside a steep edge they take in its tail.", "The rest of the states lies in shells that aren't named, such as most elements' outer s, or in no orbital, as between the atoms. Most metals' empty p shells aren't projected on, so their neighbours' counts and shares take in part of that weight.", "The empty d shell of Sr is projected on for the shares, and not for the counts.", "The d shell of Sr is wide enough to take in part of the neighbours' states, so its weight at the Fermi level can be too high."], "structure": {"cell": {"a": 3.957, "b": 11.209, "c": 7.323}, "sites": [["Sr", "4c", 0, 0.4531, 0.25], ["Ru", "8f", 0, 0.1611, 0.0547], ["Ge", "4c", 0, 0.7297, 0.25], ["N", "4a", 0, 0, 0]], "relaxed_in": "r²SCAN", "starting_structure": "a calculated one from the Alexandria database"}, "values": {"filled_shells": {"Ru 4d": {"electrons_per_atom": 7.2, "centre_eV": -2.62, "lower_mark_eV": -5.7, "upper_mark_eV": -0.5}, "Ge 4s": {"electrons_per_atom": 1.4, "centre_eV": -9.35, "lower_mark_eV": -9.9, "upper_mark_eV": -5.7}, "Ge 4p": {"electrons_per_atom": 3.0, "centre_eV": -3.42, "lower_mark_eV": -4.9, "upper_mark_eV": -1.0}, "N 2p": {"electrons_per_atom": 4.0, "centre_eV": -5.29, "lower_mark_eV": -6.5, "upper_mark_eV": -2.4}}, "states_at_the_fermi_level_per_eV_per_atom": 0.53, "mean_states_per_eV_per_atom_in_ranges_from_the_fermi_level": {"−1.5 to 0 eV": 0.74, "−0.3 to 0 eV": 0.61, "0 to 0.3 eV": 0.52, "0 to 1.5 eV": 0.51}, "shares_at_the_fermi_level_percent": {"Ru 4d": 66, "Sr 4d": 11, "N 2p": 8, "Ge 4p": 8, "Ge 4s": 1, "the rest": 5}, "states_at_the_fermi_level_per_eV_per_atom_of_its_element": {"Sr 4d": 0.3, "Ru 4d": 0.88, "Ge 4s": 0.037, "Ge 4p": 0.21, "N 2p": 0.23}}, "ground_state": {"method": "r²SCAN", "program": "our DFT code", "energy_above_hull_meV_per_atom": 0, "magnetic_order": "none"}, "notes_on_the_results": {"notes": ["Within 1.5 eV of the Fermi level the density of states, per eV and atom and averaged over about 0.1 eV, is highest (1.06) at −0.40 eV. It stays above half of that from −0.68 to −0.08 eV. Within 1.5 eV of the Fermi level it is lowest (0.30) at +1.00 eV."]}, "run_times": {"this_property": ["Our DFT code, r²SCAN single point with density of states, 2 runs (10 atoms, 500 k-points, 2,916-point k-mesh for the density of states): 29 to 39 s each on 16 vCPUs (AMD EPYC).", "Of these, the runs added for the analysis of the shells (methods run: r²SCAN) used 7.7 vCPU-minutes.", "Of these, the runs added for the analysis of the Fermi level (methods run: r²SCAN) used 10 vCPU-minutes.", "A calculation may also rest on runs that weren't added for it."]}}